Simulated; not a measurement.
{"series": "added X (8.5 per nm², or 5/4 for each (1×1) cell of the unreconstructed face), on bare Si(100), with buckled dimers (p(2×2))", "what_changes": "the halogen X", "about": "These values are gathered from the members' own records, and the series may have further members that aren't given here. A pair of members is compared in the methods that have both. The methods disagree on it if two put it in opposite orders, each by more than any stated margin, and it's otherwise too close to tell if one is within that margin. Signs are counted likewise. A percentage is null where the mean size is within the margin. Agreement between methods doesn't show that they're right.", "quantities": [{"quantity": "the mean energy of 1/2 X₂(g) → X(surface), in eV", "methods_and_checks": ["r²SCAN+rVV10, on the lowest structures that a search on learned potentials and DFT's relaxations found. A mean or a change counts from the starting surface. RPBE, rev-vdW-DF2 and HSE06 are single points on the r²SCAN+rVV10 structures and lattice, and of those only rev-vdW-DF2 has dispersion. The cell keeps the untreated lattice, so a modified layer can be strained. Energies have no zero-point, thermal or spin–orbit terms, and none is a barrier. Against measurements, r²SCAN+rVV10 overbound atoms on metals by a mean 12% of their bonds (28% for halogens), where RPBE erred by 5%, and its shifts of levels were off by 38%. Both missed our marks. No binding energy was checked on a semiconductor."], "members": [{"member": "F", "note": "Back bonds broken in the cell: 1. Added atoms that lie beneath a neighbour: 0. Atoms other than H, N, O, S and halogens that lie over 1.2 Å from the starting places that they best match: 1 Si (up to 1.3 Å).", "r²SCAN+rVV10": -4.75, "RPBE": -4.23, "rev-vdW-DF2": -4.48, "HSE06": -4.63}, {"member": "Cl", "note": "Back bonds broken in the cell: 3. Added atoms that lie beneath a neighbour: 0. Atoms other than H, N, O, S and halogens that lie over 1.2 Å from the starting places that they best match: 1 Si (up to 4.4 Å; 1 lifted by over 1.5 Å, and at most 2.7). New bonds among the surface's own atoms: 1 Si–Si.", "r²SCAN+rVV10": -2.47, "RPBE": -1.98, "rev-vdW-DF2": -2.27, "HSE06": -2.26}, {"member": "Br", "note": "Back bonds broken in the cell: 3. Added atoms that lie beneath a neighbour: 0. Atoms other than H, N, O, S and halogens that lie over 1.2 Å from the starting places that they best match: 2 Si (up to 2.7 Å; 1 lifted by over 1.5 Å, and at most 2.3). New bonds among the surface's own atoms: 2 Si–Si.", "r²SCAN+rVV10": -2.04, "RPBE": -1.48, "rev-vdW-DF2": -1.86, "HSE06": -1.8}, {"member": "I", "note": "Back bonds broken in the cell: 4. Added atoms that lie beneath a neighbour: 0. Atoms other than H, N, O, S and halogens that lie over 1.2 Å from the starting places that they best match: 6 Si (up to 4.0 Å; 1 lifted by over 1.5 Å, and at most 2.4). New bonds among the surface's own atoms: 2 Si–Si. DFT also reached a lower structure, which doesn't count, as I₂ had come off it. The lowest that doesn't count lies 1.14 eV a cell below this one (8% of the first reaction's size).", "r²SCAN+rVV10": -1.46, "RPBE": -0.86, "rev-vdW-DF2": -1.33, "HSE06": -1.19}], "agreement": {"margin": 0.03, "all methods": {"on_each_member's_sign": {"agree": 4, "disagree": 0}, "on_each_pair's_order": {"agree": 6, "disagree": 0}}, "RPBE against r²SCAN+rVV10": {"on_each_member's_sign": {"agree": 4, "disagree": 0}, "on_each_pair's_order": {"agree": 6, "disagree": 0}, "mean_difference": 0.542, "mean_absolute_difference_as_percent_of_the_mean_size": 20.2, "mean_absolute_difference_in_changes_between_members_as_percent_of_their_mean_size": 3.6}, "rev-vdW-DF2 against r²SCAN+rVV10": {"on_each_member's_sign": {"agree": 4, "disagree": 0}, "on_each_pair's_order": {"agree": 6, "disagree": 0}, "mean_difference": 0.195, "mean_absolute_difference_as_percent_of_the_mean_size": 7.3, "mean_absolute_difference_in_changes_between_members_as_percent_of_their_mean_size": 4.3}, "HSE06 against r²SCAN+rVV10": {"on_each_member's_sign": {"agree": 4, "disagree": 0}, "on_each_pair's_order": {"agree": 6, "disagree": 0}, "mean_difference": 0.21, "mean_absolute_difference_as_percent_of_the_mean_size": 7.8, "mean_absolute_difference_in_changes_between_members_as_percent_of_their_mean_size": 4.7}}}, {"quantity": "the rise of the vacuum level over the slab's inside, in eV", "methods_and_checks": ["r²SCAN+rVV10, on the lowest structures that a search on learned potentials and DFT's relaxations found. A mean or a change counts from the starting surface. RPBE, rev-vdW-DF2 and HSE06 are single points on the r²SCAN+rVV10 structures and lattice, and of those only rev-vdW-DF2 has dispersion. The cell keeps the untreated lattice, so a modified layer can be strained. Energies have no zero-point, thermal or spin–orbit terms, and none is a barrier. Against measurements, r²SCAN+rVV10 overbound atoms on metals by a mean 12% of their bonds (28% for halogens), where RPBE erred by 5%, and its shifts of levels were off by 38%. Both missed our marks. No binding energy was checked on a semiconductor. A rebuilt layer's shift of levels depends on the structure that its search ended in, which all the methods share. In 76 such layers a second search moved it by a mean 22% (0.24 eV) in r²SCAN+rVV10, and by up to 2 eV, with a change of sign. It moved 78 plain overlayers' shifts by a mean 4%, and seven of those by 0.05 to 0.5 eV."], "members": [{"member": "F", "r²SCAN+rVV10": 1.2, "RPBE": 1.19, "rev-vdW-DF2": 1.25, "HSE06": 1.36}, {"member": "Cl", "r²SCAN+rVV10": 0.61, "RPBE": 0.64, "rev-vdW-DF2": 0.66, "HSE06": 0.71}, {"member": "Br", "r²SCAN+rVV10": 0.46, "RPBE": 0.44, "rev-vdW-DF2": 0.48, "HSE06": 0.55}, {"member": "I", "r²SCAN+rVV10": 0.43, "RPBE": 0.39, "rev-vdW-DF2": 0.43, "HSE06": 0.52}], "agreement": {"margin": 0.03, "all methods": {"on_each_member's_sign": {"agree": 4, "disagree": 0}, "on_each_pair's_order": {"agree": 5, "disagree": 0, "too_close_to_tell": 1}}, "RPBE against r²SCAN+rVV10": {"on_each_member's_sign": {"agree": 4, "disagree": 0}, "on_each_pair's_order": {"agree": 5, "disagree": 0, "too_close_to_tell": 1}, "mean_difference": -0.01, "mean_absolute_difference_as_percent_of_the_mean_size": 3.7, "mean_absolute_difference_in_changes_between_members_as_percent_of_their_mean_size": 8.9}, "rev-vdW-DF2 against r²SCAN+rVV10": {"on_each_member's_sign": {"agree": 4, "disagree": 0}, "on_each_pair's_order": {"agree": 5, "disagree": 0, "too_close_to_tell": 1}, "mean_difference": 0.03, "mean_absolute_difference_as_percent_of_the_mean_size": 4.4, "mean_absolute_difference_in_changes_between_members_as_percent_of_their_mean_size": 7.3}, "HSE06 against r²SCAN+rVV10": {"on_each_member's_sign": {"agree": 4, "disagree": 0}, "on_each_pair's_order": {"agree": 5, "disagree": 0, "too_close_to_tell": 1}, "mean_difference": 0.11, "mean_absolute_difference_as_percent_of_the_mean_size": 16.3, "mean_absolute_difference_in_changes_between_members_as_percent_of_their_mean_size": 8.9}}}, {"quantity": "the energy to take off SiX₂(g), in eV", "methods_and_checks": ["r²SCAN+rVV10. Each value is one local removal from the lowest structure that a search found, with ligands from within 5 Å. What stays behind was only relaxed, so a value is an upper bound, and can jump by several eV between members with the atom that was within reach and how well its hole heals. All the methods share those structures, so their agreement doesn't make such a jump a trend in etching. None has been checked against a measurement. RPBE, rev-vdW-DF2 and HSE06 are single points on the r²SCAN+rVV10 structures and lattice, and of those only rev-vdW-DF2 has dispersion. The cell keeps the untreated lattice, so a modified layer can be strained. Energies have no zero-point, thermal or spin–orbit terms, and none is a barrier."], "members": [{"member": "F", "note": "Bonds cut: 2 Si–Si. It had 2 of its 2 ligands already.", "r²SCAN+rVV10": 3.31, "RPBE": 1.95, "rev-vdW-DF2": 2.64, "HSE06": 2.91}, {"member": "Cl", "note": "Bonds cut: 1 Si–Si and 1 Si–Cl. It had 2 of its 2 ligands already.", "r²SCAN+rVV10": 1.87, "RPBE": 0.65, "rev-vdW-DF2": 1.52, "HSE06": 1.31}, {"member": "Br", "note": "Bonds cut: 2 Si–Si. It had 2 of its 2 ligands already. With the rest in its lowest known form it would be 1.56 eV in r²SCAN+rVV10.", "r²SCAN+rVV10": 2.06, "RPBE": 0.33, "rev-vdW-DF2": 1.73, "HSE06": 1.32}, {"member": "I", "note": "Bonds cut: 1 Si–Si and 1 Si–I. It had 2 of its 2 ligands already.", "r²SCAN+rVV10": 0.97, "RPBE": -0.58, "rev-vdW-DF2": 0.74, "HSE06": 0.19}], "agreement": {"margin": 0.03, "all methods": {"on_each_member's_sign": {"agree": 3, "disagree": 1}, "on_each_pair's_order": {"agree": 5, "disagree": 1}}, "RPBE against r²SCAN+rVV10": {"on_each_member's_sign": {"agree": 3, "disagree": 1}, "on_each_pair's_order": {"agree": 5, "disagree": 1}, "mean_difference": -1.47, "mean_absolute_difference_as_percent_of_the_mean_size": 71.4, "mean_absolute_difference_in_changes_between_members_as_percent_of_their_mean_size": 23.9}, "rev-vdW-DF2 against r²SCAN+rVV10": {"on_each_member's_sign": {"agree": 4, "disagree": 0}, "on_each_pair's_order": {"agree": 6, "disagree": 0}, "mean_difference": -0.395, "mean_absolute_difference_as_percent_of_the_mean_size": 19.2, "mean_absolute_difference_in_changes_between_members_as_percent_of_their_mean_size": 18.6}, "HSE06 against r²SCAN+rVV10": {"on_each_member's_sign": {"agree": 4, "disagree": 0}, "on_each_pair's_order": {"agree": 5, "disagree": 0, "too_close_to_tell": 1}, "mean_difference": -0.62, "mean_absolute_difference_as_percent_of_the_mean_size": 30.2, "mean_absolute_difference_in_changes_between_members_as_percent_of_their_mean_size": 18.3}}}, {"quantity": "the energy to take off SiX₄(g), in eV", "methods_and_checks": ["r²SCAN+rVV10. Each value is one local removal from the lowest structure that a search found, with ligands from within 5 Å. What stays behind was only relaxed, so a value is an upper bound, and can jump by several eV between members with the atom that was within reach and how well its hole heals. All the methods share those structures, so their agreement doesn't make such a jump a trend in etching. None has been checked against a measurement. RPBE, rev-vdW-DF2 and HSE06 are single points on the r²SCAN+rVV10 structures and lattice, and of those only rev-vdW-DF2 has dispersion. The cell keeps the untreated lattice, so a modified layer can be strained. Energies have no zero-point, thermal or spin–orbit terms, and none is a barrier."], "members": [{"member": "F", "note": "Bonds cut: 2 Si–Si and 2 Si–F. It had 2 of its 4 ligands, and took 2 from other atoms. With the rest in its lowest known form it would be 3.15 eV in r²SCAN+rVV10.", "r²SCAN+rVV10": 3.4, "RPBE": 2.33, "rev-vdW-DF2": 3.15, "HSE06": 3.14}, {"member": "Cl", "note": "Bonds cut: 1 Si–Si and 1 Si–Cl. It had 3 of its 4 ligands, and took 1 from other atoms.", "r²SCAN+rVV10": 2.15, "RPBE": 0.81, "rev-vdW-DF2": 1.99, "HSE06": 1.52}, {"member": "Br", "note": "Bonds cut: 2 Si–Si and 2 Si–Br. It had 2 of its 4 ligands, and took 2 from other atoms. With the rest in its lowest known form it would be 1.96 eV in r²SCAN+rVV10.", "r²SCAN+rVV10": 2.77, "RPBE": 0.48, "rev-vdW-DF2": 2.76, "HSE06": 1.76}, {"member": "I", "note": "Bonds cut: 1 Si–Si and 1 Si–I. It had 3 of its 4 ligands, and took 1 from other atoms. With the rest in its lowest known form it would be 1.41 eV in r²SCAN+rVV10.", "r²SCAN+rVV10": 1.56, "RPBE": -0.8, "rev-vdW-DF2": 1.35, "HSE06": 0.38}], "agreement": {"margin": 0.03, "all methods": {"on_each_member's_sign": {"agree": 3, "disagree": 1}, "on_each_pair's_order": {"agree": 5, "disagree": 1}}, "RPBE against r²SCAN+rVV10": {"on_each_member's_sign": {"agree": 3, "disagree": 1}, "on_each_pair's_order": {"agree": 5, "disagree": 1}, "mean_difference": -1.77, "mean_absolute_difference_as_percent_of_the_mean_size": 71.5, "mean_absolute_difference_in_changes_between_members_as_percent_of_their_mean_size": 78.5}, "rev-vdW-DF2 against r²SCAN+rVV10": {"on_each_member's_sign": {"agree": 4, "disagree": 0}, "on_each_pair's_order": {"agree": 6, "disagree": 0}, "mean_difference": -0.158, "mean_absolute_difference_as_percent_of_the_mean_size": 6.4, "mean_absolute_difference_in_changes_between_members_as_percent_of_their_mean_size": 12.5}, "HSE06 against r²SCAN+rVV10": {"on_each_member's_sign": {"agree": 4, "disagree": 0}, "on_each_pair's_order": {"agree": 6, "disagree": 0}, "mean_difference": -0.77, "mean_absolute_difference_as_percent_of_the_mean_size": 31.2, "mean_absolute_difference_in_changes_between_members_as_percent_of_their_mean_size": 51.1}}}, {"quantity": "the energy to take off SiX₃(g), in eV", "methods_and_checks": ["r²SCAN+rVV10. Each value is one local removal from the lowest structure that a search found, with ligands from within 5 Å. What stays behind was only relaxed, so a value is an upper bound, and can jump by several eV between members with the atom that was within reach and how well its hole heals. All the methods share those structures, so their agreement doesn't make such a jump a trend in etching. None has been checked against a measurement. RPBE, rev-vdW-DF2 and HSE06 are single points on the r²SCAN+rVV10 structures and lattice, and of those only rev-vdW-DF2 has dispersion. The cell keeps the untreated lattice, so a modified layer can be strained. Energies have no zero-point, thermal or spin–orbit terms, and none is a barrier."], "members": [{"member": "Cl", "note": "Bonds cut: 1 Si–Si. It had 3 of its 3 ligands already.", "r²SCAN+rVV10": 2.82, "RPBE": 1.67, "rev-vdW-DF2": 2.8, "HSE06": 2.34}, {"member": "I", "note": "Bonds cut: 1 Si–Si. It had 3 of its 3 ligands already.", "r²SCAN+rVV10": 1.5, "RPBE": -0.31, "rev-vdW-DF2": 1.44, "HSE06": 0.65}], "agreement": {"margin": 0.03, "all methods": {"on_each_member's_sign": {"agree": 1, "disagree": 1}, "on_each_pair's_order": {"agree": 1, "disagree": 0}}, "RPBE against r²SCAN+rVV10": {"on_each_member's_sign": {"agree": 1, "disagree": 1}, "on_each_pair's_order": {"agree": 1, "disagree": 0}, "mean_difference": -1.48, "mean_absolute_difference_as_percent_of_the_mean_size": 68.5, "mean_absolute_difference_in_changes_between_members_as_percent_of_their_mean_size": 50.0}, "rev-vdW-DF2 against r²SCAN+rVV10": {"on_each_member's_sign": {"agree": 2, "disagree": 0}, "on_each_pair's_order": {"agree": 1, "disagree": 0}, "mean_difference": -0.04, "mean_absolute_difference_as_percent_of_the_mean_size": 1.9, "mean_absolute_difference_in_changes_between_members_as_percent_of_their_mean_size": 3.0}, "HSE06 against r²SCAN+rVV10": {"on_each_member's_sign": {"agree": 2, "disagree": 0}, "on_each_pair's_order": {"agree": 1, "disagree": 0}, "mean_difference": -0.665, "mean_absolute_difference_as_percent_of_the_mean_size": 30.8, "mean_absolute_difference_in_changes_between_members_as_percent_of_their_mean_size": 28.0}}}]}